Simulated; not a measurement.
{"formula": "C2H8I3NSn", "space_group": "Pna2_1", "property": "point defect", "of": {"defect": "H vacancy", "site_is_one_of": [["H", "4a", 0.0621, 0.9463, 0.0379], ["H", "4a", 0.1081, 0.079, 0.7808], ["H", "4a", 0.1581, 0.1769, 0.0385], ["H", "4a", 0.2077, 0.955, 0.7789], ["H", "4a", 0.1376, 0.9595, 0.2122], ["H", "4a", 0.1678, 0.8371, 0.0434], ["H", "4a", 0.2226, 0.1591, 0.7675], ["H", "4a", 0.2538, 0.0735, 0.0366]]}, "method": {"name": "r²SCAN+rVV10 supercell at one k-point, searched from several starting structures in PBEsol, corrected for its size, and set against HSE06's band edges", "program": "VASP 6.6.1, with our DFT code for the band edges and the permittivity, and pydefect 0.10.1 for the correction"}, "notes": ["The remaining notes are on the crystal's structure and ground state.", "The gap in r²SCAN+rVV10 is typically 20 to 30% too narrow, by our tests.", "With spin–orbit coupling a gap in r²SCAN+rVV10 is usually too narrow, so it needn't be nearer the real one than the gap without."], "caution": "Some of these results are doubtful; see the notes after them.", "values": {"stable_charges": null, "transition_levels": null, "formation_energy_with_fermi_level_at_valence_band_top_eV": null, "formation_energy_with_fermi_level_in_mid_gap_eV": null}, "structure": {"cell": {"a": 14.314, "b": 8.693, "c": 8.151}, "sites": [["N", "4a", 0.185, 0.0733, 0], ["H", "4a", 0.0621, 0.9463, 0.0379], ["H", "4a", 0.1081, 0.079, 0.7808], ["H", "4a", 0.1581, 0.1769, 0.0385], ["H", "4a", 0.2077, 0.955, 0.7789], ["H", "4a", 0.1376, 0.9595, 0.2122], ["H", "4a", 0.1678, 0.8371, 0.0434], ["H", "4a", 0.2226, 0.1591, 0.7675], ["H", "4a", 0.2538, 0.0735, 0.0366], ["Sn", "4a", 0.0032, 0.508, 0.1976], ["C", "4a", 0.1807, 0.0661, 0.8178], ["C", "4a", 0.1343, 0.9442, 0.08], ["I", "4a", 0.0766, 0.7565, 0.5061], ["I", "4a", 0.1083, 0.2806, 0.4077], ["I", "4a", 0.1702, 0.4941, 0.9122]], "relaxed_in": "r²SCAN+rVV10", "starting_structure": "a measured one from the Crystallography Open Database"}, "ground_state": {"method": "r²SCAN+rVV10", "program": "our DFT code", "energy_above_hull_meV_per_atom": 51, "magnetic_order": "none"}, "notes_on_the_results": {"notes": ["Charges from +3 to −1 were calculated, in a supercell of 120 atoms whose images lie 11.9 Å apart. There, at one mean-value k-point, away from Γ, VASP relaxed seven defect structures with PBEsol, and then, with r²SCAN+rVV10, the best at each charge that the defect held. A relaxation stops, often at its first step in the second functional, once it is predicted to gain under 4 meV more in the first or 8 meV in the second, and that gain is counted. One that runs out of steps may have up to 50 meV left. The size correction (after Kumagai and Oba) uses a static permittivity of 6 to 32 by axis. Of the eight sites that H has, only three were calculated.", "The band edges are HSE06's, by our DFT code, 3.3 eV apart. Aligned by the mean electrostatic potential, HSE06's valence-band top lies 0.21 eV below r²SCAN+rVV10's, and its conduction-band bottom 0.14 eV above r²SCAN+rVV10's, whose gap is 2.90 eV with the supercell's settings. These values leave out spin–orbit coupling, which narrows the ground state's gap by 0.13 eV. Unless it is said below, a deep level stays put while those edges move, so its depth changes by that edge's shift.", "The defect's levels aren't settled, since at a charge of +3 the whole cell rearranged. Started from the same rearrangement, the perfect supercell gains nothing that matters in PBEsol, so the rearrangement is the defect's own, and reaches too far for this cell.", "The study goes on without counting those runs of the defect, so none of the numbers below is settled. That leaves no calculated state at a charge of +3, though one there may be stable. It may lie far lower, so any formation energy below may be far too high, and any charge beyond those that were calculated is a guess. As the Fermi level rises through the gap, the defect's charge goes from 0 to −1. (0/−1) lies 1.45 eV above the valence-band top and 1.81 eV below the conduction-band bottom: its hole traps itself on a single N (one with 2 C and 1 H neighbours). That comes from the closed shell's own orbital, counted from the band edge, which avoids the self-interaction that spreads such a carrier. This level moves with that edge, so HSE06's shift is no part of its depth.", "At a charge of −1, its nearest N (at first 1.03 Å away) moves about 0.05 Å inwards. At a charge of 0 the defect has the trapped hole. 71% of its orbital is on one N, with 14% in all on two H nearby. The N's bond to H, of 1.02 Å, hardly changes, and its 2 bonds to C, of 1.45 Å, shorten by 0.02 Å. The N moves 0.30 Å relative to those neighbours.", "Formation energy, not settled: 0.52 eV with the Fermi level in mid-gap (0.70 eV at the valence-band top and −1.11 eV at the conduction-band bottom), with a chemical potential, counted from the element at 0 K, of −0.32 eV for H, in equilibrium with elemental C, N₂ gas at 1000 K and 1 bar, solid CH₄ from the Materials Project and solid NH₄I from the Materials Project. By these energies the crystal can't form from H₂, I₂ and N₂ at 1000 K and 1 bar (−0.71 eV for H, −1.06 eV for I and −1.03 eV for N), so, of the growths that its competing phases allow, the one that needs the least of those gases is taken, whether or not it is the best. Where the energy is below zero, the defect would form until it had moved the Fermi level. These energies put the crystal 51 meV per atom above its competing phases of other formulas, so it is taken as level with them, which narrows the chemical potentials' range or fixes them.", "At a charge of 0 the defect can capture an electron from the conduction-band bottom, which frees 1.81 eV. Its luminescence isn't settled, since its levels aren't, so these numbers are only for information. The atoms then move, by 3.4 amu^½ Å in mass-weighted distance, and give 0.57 eV to phonons, so the emission peaks at 1.24 eV. Of that relaxation, 0.21 eV is the correction for the cell's size, mostly for the ions' polarisation beyond it. The motion and its forces are only those within the cell. By the forces that set off that motion, the phonons' mean energy is 116 meV, and so the Huang–Rhys factor is 4.9. That makes the band 0.60 eV wide at half its height in the cold, and 0.61 eV at 300 K. The two states' parabolas cross 0.67 eV up, which is the classical barrier to capture without light. Any error in HSE06's gap passes into these energies.", "At a charge of +3 at least one starting structure didn't settle, or rearranged the whole cell, and is left out. It didn't settle on every site, so a lower one may have been missed.", "The remaining notes are on the crystal's structure and ground state.", "The crystal's relaxation moved far from the starting structure.", "The ground state's band edges weren't searched for again with spin–orbit coupling, so its gap with that may be too wide."], "on_the_method": {"known_error": "This sort of defect wasn't checked systematically, but donors' levels deeper than 0.1 eV were 0.4 eV from measured ones on average, and anion vacancies' 0.6 eV; formation energies were 0.5 eV off for Schottky and Frenkel pairs, nearly all in halides, and a like calculation of neutral oxygen vacancies was 0.8 eV off."}}, "run_times": {"this_property": ["Our DFT code, r²SCAN single point, 2 runs (60 atoms): 13 s (12 k-points) and 26 s (48 k-points) on 16 vCPUs (AMD EPYC).", "Our DFT code, r²SCAN single point with band energies, 4 runs (60 atoms): from 37 s (18 k-points, bands at 4 k-points) to 86 s (12 k-points, bands at 75 k-points) on 16 vCPUs, summing to 3.7 min.", "Our DFT code, HSE06 single point with band energies (60 atoms, 4 k-points, bands at 1 k-point): 2.6 min on 32 vCPUs (Intel Xeon).", "Our DFT code, r²SCAN DFPT Γ-point phonons, permittivity and Born charges with their ground state (60 atoms, 18 k-points, further k-points of its own for the field's response): 8.1 min on 16 vCPUs (AMD EPYC).", "pydefect, finite-size charge corrections, 20 runs: 2 to 9 s each on 4 vCPUs, summing to 98 s.", "Its runs, timed or not, include those on the perfect crystal, and any on an element, but not those behind its hull of competing phases."]}}